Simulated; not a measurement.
{"formula": "ZnS", "space_group": "P6_3mc", "property": "surface energy and band edges", "of": {"face": "(1 0 -1 3)", "terminations": ["ZnS2, with Zn at 0.28 Å beneath it as cut", "Zn5S5, with Zn2S at 0.41 Å beneath it as cut"]}, "method": {"name": "r²SCAN on a slab", "program": "dft"}, "notes": ["The cut parts a slightly buckled plane of atoms, and a face that ends in the whole plane can have very different values.", "The cut breaks 11.2 Zn–S (2.33 to 2.34 Å) bonds per nm², for the two new faces together.", "The slab's two sides differ, so its energy and stress are their means, and any pair of numbers is in the order of the terminations.", "The slab is bare and stoichiometric. A learned potential (PET-OMat) chose its cut.", "The remaining notes are on the crystal's structure and ground state.", "The gap in r²SCAN is typically 20 to 30% too narrow, by our tests."], "caution": "Some of these results are doubtful; see the notes after them.", "values": {"mean_surface_energy_J_per_m2": null, "ionisation_energy_eV": null, "electron_affinity_eV": null}, "structure": {"cell": {"a": 3.811, "c": 62.244}, "sites": [["Zn", "2a", 0, 0, 0], ["Zn", "2a", 0, 0, 0.15], ["Zn", "2a", 0, 0, 0.2999], ["Zn", "2b", "1/3", "2/3", 0.05], ["Zn", "2b", "1/3", "2/3", 0.1999], ["Zn", "2b", "1/3", "2/3", 0.3499], ["Zn", "2b", "1/3", "2/3", 0.45], ["Zn", "2b", "1/3", "2/3", 0.6], ["Zn", "2b", "1/3", "2/3", 0.7499], ["Zn", "2b", "1/3", "2/3", 0.9], ["S", "2a", 0, 0, 0.0375], ["S", "2a", 0, 0, 0.1874], ["S", "2a", 0, 0, 0.3374], ["S", "2b", "1/3", "2/3", 0.0875], ["S", "2b", "1/3", "2/3", 0.2374], ["S", "2b", "1/3", "2/3", 0.3874], ["S", "2b", "1/3", "2/3", 0.4875], ["S", "2b", "1/3", "2/3", 0.6375], ["S", "2b", "1/3", "2/3", 0.7874], ["S", "2b", "1/3", "2/3", 0.9375]], "relaxed_in": "r²SCAN", "starting_structure": "a calculated one from the Materials Project", "slab": {"atoms": 240, "thickness_A": 19.6, "surface_cell": {"a": 3.81, "b": 63.05, "gamma": 88.3}}}, "ground_state": {"method": "r²SCAN", "program": "dft", "energy_above_hull_meV_per_atom": 0, "magnetic_order": "none"}, "notes_on_the_results": {"notes": ["As cut, the slab has an electric field inside, from a polar cut or from charge that passes between its sides, and it wasn't relaxed. Another termination of this face needn't have one. Such a field tilts a slab's levels, and makes its energy depend on its thickness. So its figures are unreliable, and none is given as a value."], "on_the_method": {"known_error": "None applies, since it gives no value."}}, "run_times": {"this_property": ["The learned potential PET-OMat, first guess at the structure, which DFT may not use (40 atoms): 10 s on 4 vCPUs (AMD EPYC).", "The learned potential PET-OMat, screening and relaxations of candidate slabs, 8 runs: from 8 s (at most 128 atoms) to 4.1 min (at most 200 atoms, 4 faces) on 16 vCPUs, summing to 14 min.", "r²SCAN single point, 22 runs: from 28 s (40 atoms, 48 k-points) to 21 min (240 atoms, 6 k-points, cell with vacuum) on 16 vCPUs (AMD EPYC), summing to 2.7 h.", "r²SCAN single point, 7 runs (240 atoms, 15 k-points, cell with vacuum): 12 to 27 min each on 32 vCPUs, summing to 2.3 h.", "r²SCAN relaxation in a fixed cell, 4 runs (cell with vacuum): from 3.7 min (160 atoms, 5 k-points, 6 steps) to 11 min (240 atoms, 6 k-points, 5 steps) on 16 vCPUs (AMD EPYC), summing to 27 min.", "r²SCAN single point with band energies, 2 runs (240 atoms, 8 k-points, bands at 15 k-points, cell with vacuum): 11 to 14 min each on 32 vCPUs (AMD EPYC).", "r²SCAN single point with band energies (40 atoms, 36 k-points, bands at 1 k-point): 34 s on 4 vCPUs (AMD EPYC).", "HSE06 single point (40 atoms, 36 k-points): 64 s on 32 vCPUs (AMD EPYC).", "HSE06 single point, out of memory, 2 runs (160 atoms, 5 k-points, cell with vacuum): 63 to 81 s each on 16 vCPUs (AMD EPYC).", "Together these used 143 vCPU-hours.", "These runs were for 8 cuts of its faces together."]}}